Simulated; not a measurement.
{"formula": "Ba2SrO3", "space_group": "Immm", "property": "Seebeck coefficient against doping and temperature", "of": {"carriers": "holes"}, "method": {"name": "Boltzmann equation at a constant relaxation time, on r²SCAN's bands with spin–orbit coupling", "program": "The DFT code and BoltzTraP2 26.3.1"}, "notes": ["BoltzTraP2 interpolated the bands from 269 k-points that symmetry leaves distinct, and misses further points near the edges by about 1 meV.", "Each mass is that of one parabolic band with as many holes and the same conductivity or Seebeck coefficient.", "While one sign of carrier conducts, the coefficient depends on how the relaxation time changes with energy, and not on its length. The second set of values has scattering in proportion to the density of states, which in doped crystals missed measurements by more, nearly always falling short, and sometimes had the wrong sign.", "Doping only moves the Fermi level in the static crystal's bands, which is crude at 10²¹ per cm³. Phonon drag and polarons are left out, and whether the crystal can be so doped or so heated isn't calculated.", "The remaining notes are on the crystal's structure and ground state.", "The gap in r²SCAN is typically 20 to 30% too narrow, by our tests."], "caution": "Some of these results are doubtful; see the notes after them.", "values": {"net_doping_per_cm3": [1e+18, 1e+19, 1e+20, 1e+21], "seebeck_coefficient_microvolt_per_K": {"300 K": [690, 492, 299, 119], "600 K": [759, 561, 363, 165], "900 K": [798, 600, 402, 205]}, "seebeck_coefficient_with_scattering_by_density_of_states_microvolt_per_K": {"300 K": [600, 404, 224, 117], "600 K": [726, 527, 332, 150], "900 K": [764, 565, 367, 170]}, "seebeck_coefficient_by_axis_microvolt_per_K": {"a": {"300 K": [637, 439, 248, 83], "600 K": [778, 580, 386, 231], "900 K": [907, 710, 514, 335]}, "b": {"300 K": [693, 495, 302, 120], "600 K": [758, 560, 361, 162], "900 K": [791, 592, 394, 196]}, "c": {"300 K": [632, 435, 247, 96], "600 K": [793, 596, 402, 247], "900 K": [921, 724, 527, 345]}}, "conductivity_over_relaxation_time_1e18_per_ohm_m_s": {"300 K": [0.026, 0.26, 2.6, 25], "600 K": [0.024, 0.24, 2.4, 23], "900 K": [0.021, 0.21, 2.1, 19]}, "conductivity_over_relaxation_time_by_axis_1e18_per_ohm_m_s": {"a": {"300 K": [0.0026, 0.026, 0.24, 1.6], "600 K": [0.0018, 0.018, 0.18, 1.6], "900 K": [0.0022, 0.022, 0.22, 2.3]}, "b": {"300 K": [0.074, 0.74, 7.3, 72], "600 K": [0.068, 0.68, 6.8, 65], "900 K": [0.058, 0.58, 5.8, 54]}, "c": {"300 K": [0.0016, 0.015, 0.14, 0.95], "600 K": [0.0012, 0.012, 0.12, 1.1], "900 K": [0.0015, 0.015, 0.15, 1.6]}}, "fermi_level_below_the_valence_band_top_eV": {"300 K": [-0.13, -0.07, -0.01, 0.08], "600 K": [-0.33, -0.21, -0.09, 0.05], "900 K": [-0.55, -0.37, -0.19, 0.01]}, "conductivity_mass_in_electron_masses": {"300 K": [1.1, 1.1, 1.1, 1.1], "600 K": [1.2, 1.2, 1.2, 1.2], "900 K": [1.4, 1.4, 1.4, 1.4]}, "seebeck_mass_in_electron_masses": {"300 K": [4.6, 4.6, 4.7, 4.5], "600 K": [3.9, 3.9, 3.9, 3.5], "900 K": [3.5, 3.5, 3.5, 3.4]}, "highest_power_factor_over_relaxation_time_1e10_W_per_m_K2_s": {"300 K": 38, "600 K": 62, "900 K": 82}, "doping_at_that_power_factor_per_cm3": {"300 K": 6e+20, "600 K": 9e+20, "900 K": 1e+21}, "seebeck_coefficient_at_that_power_factor_microvolt_per_K": {"300 K": 158, "600 K": 178, "900 K": 205}, "gap_of_these_bands_eV": 2.56}, "structure": {"cell": {"a": 3.813, "b": 5.417, "c": 11.556}, "sites": [["Ba", "4i", 0, 0, 0.3346], ["Sr", "2a", 0, 0, 0], ["O", "2d", 0.5, 0, 0.5], ["O", "4j", 0.5, 0, 0.154]], "relaxed_in": "r²SCAN", "starting_structure": "a calculated one from the Alexandria database"}, "ground_state": {"method": "r²SCAN", "program": "dft", "energy_above_hull_meV_per_atom": 21, "magnetic_order": "none"}, "notes_on_the_results": {"notes": ["The bands have a gap of 2.56 eV, against a gap of 2.58 eV without spin–orbit coupling.", "Within 0.3 eV of their top, the valence bands have maxima at the zone-boundary point k = (0, 0, 1) (one valley), at a point near k = (0.36, 0, 0.99) (2 valleys, 0.20 eV lower), at the zone-boundary point k = (0.5, 0, 0.5) (2 valleys, 0.23 eV lower) and at the zone-boundary point k = (0, 0, 1) (one valley, 0.25 eV lower). Here k is in the reciprocal axes of the conventional cell. Valleys with a barrier of under 15 meV between them count as one.", "The values without an axis are for grains of all orientations side by side. It can conduct under 5% as well along a and along c as it does at best, so the coefficient there is of little use.", "The highest power factor is sought among the dopings of 10¹⁷ to 10²¹ per cm³ that give the coefficient the carriers' own sign, and leave the Fermi level within 0.5 eV of the gap. At 900 K it is still rising at one of those limits."], "on_the_method": {"known_error": "In our only tests with gaps over 1 eV in r²SCAN, on three oxides and TiCoSb, whose gaps reach 2.2 eV, it fell short of all 14 measured coefficients, typically by a third."}}, "run_times": {"this_property": ["r²SCAN+SOC single point with band energies, 3 runs (6 atoms, 72 k-points): from 10 s (bands at 93 k-points) to 13 s (bands at 147 k-points) on 16 vCPUs (AMD EPYC), summing to 34 s.", "BoltzTraP2, band interpolation and Boltzmann transport (6 atoms, 9 bands, 269 irreducible k-points): 6 s on 4 vCPUs (AMD EPYC).", "BoltzTraP2, band interpolation and search for valleys (6 atoms, 9 bands, 269 irreducible k-points): 3 s on 4 vCPUs (AMD EPYC).", "Together these used 9.7 vCPU-minutes."]}}